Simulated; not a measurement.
{"series": "XPS shifts: pairs of H in oxygen vacancies in amorphous In–Ga oxides", "what_changes": "Ga's share of the cations, and the rate of cooling where the members' names differ in it", "about": "These values are gathered from the members' own records, and the series may have further members that aren't given here. A pair of members is compared in the methods that have both. The methods disagree on it if two put it in opposite orders, each by more than any stated margin, and it's otherwise too close to tell if one is within that margin. Signs are counted likewise. A percentage is null where the mean size is within the margin. Agreement between methods doesn't show that they're right.", "quantities": [{"quantity": "the mean over a film of the In 3d shift of the nearest metal to an H on metal at charge 0, with the hole, in eV", "methods_and_checks": ["Plane-wave PAW DFT in VASP 6.6.1, with the potentials In_d, Ga_d_GW, Zn, O and H, at 450 eV, in a periodic amorphous cell of about 72 metal atoms, made self-consistent at the one k-point (¼, ¼, ¼). Each run begins with a rough one in PBEsol, which in a charged cell gives a BRMIX warning, as it starts from neutral atoms. Every run is a single point at a structure that r²SCAN relaxed in our DFT code, in a cell that a learned potential had quenched. A defect's structure is a minimum from a search about one site. It needn't be the lowest there, nor its charge the stable one. The cell has one defect for about 100 O, and a uniform background cancels any charge. Its O are matched to the perfect film's by the least movement, which also names any vacant site, and a distance from the defect is from the nearest of that site and its H. r²SCAN and LAK are meta-GGAs, and HSE06 is a screened hybrid. A shift is a core electron's binding energy, as XPS sees it, less its element's mean in the perfect cell. An initial-state shift has no hole, and is that of the depth of r²SCAN's 1s level, for the metals too. A shift with the hole comes from the cost in total energy of taking an electron from one atom's O 1s, In 3d, Ga 2p or Zn 2p shell and out of the cell, while the valence electrons relax, without spin, and the atoms and the other core electrons are held. That cost less the 1s level's depth is set against its mean over eight O, or two atoms of that metal, drawn at random from the perfect cell, and the difference is added to the initial-state shift. A defect's cell is aligned with the perfect one on the levels of the half of the atoms that lie furthest from the defect. The atoms described are any hydroxyl's O, the nearest metal to any H on metal and, where electrons are trapped, the nearby metal or pair of metals whose spheres gain most s electrons in r²SCAN. Beside an H, those must also match the metals that hold the electrons in our DFT code. If that leaves no O or no metal, the most changed one is added, which is that within 4 Å whose 1s level the defect moves most, up or down. In, Ga and Zn count as bonded to O within 2.65, 2.35 and 2.5 Å, and to H within 2.45, 2.2 and 2.25, and H to O within 1.3. An initial-state shift can have the wrong sign beside a defect: in our first 450 or so defects, r²SCAN's hole added 0.4 to 1.0 eV at a hydroxyl, and took 0.3 to 1.0 eV from a metal with trapped electrons, 0.2 ± 0.1 from a hydride's metal and 0.1 ± 0.2 from an O beside a vacancy. Beside a charged defect that was alone, with no free carriers, the shifts would be roughly 0.2 eV higher for each positive charge and lower for each negative one, which can be 100% of them, and that isn't added. The few drawn atoms leave the zero of the shifts with a hole unsure by about 0.04 eV, or 8% of a shift of 0.5 eV. In five defects' cells, a cutoff of 600 eV or four k-points moved r²SCAN's shifts by at most 0.01 eV, or 2% of their mean size. Between gases, such shifts were within about 5% of those of PySCF with all electrons, though each metal had only two or three gases. No larger cell was tried, and no second code has repeated a film. Against hydroxyls' measured O 1s shifts in eight crystalline hydroxides and oxyhydroxides, r²SCAN's were 14% (0.16 eV) off on average, mostly too small, which passes our bar of 25%. LAK's and HSE06's were 12% off. In amorphous InGaZnO₄, ZnGa₂O₄ and ZnAl₂O₄, seven separations of O 1s from a metal's line, less the same in that metal's own oxide, were 92% (0.23 eV) off in r²SCAN, which misses that bar, though the sources themselves scatter by 0.1 to 0.3 eV. The shifts of metal–metal bonds in GaSe and InSe had the right sign and were 33% too small, but are too few for a test. No shift at a vacancy or a hydride was checked. Sites with no such form, which can be most of them, give no value. Two sites that lead to one form count once, and a quantity is over those that have it in all its methods. The methods share their atoms, so they can agree on a difference that is only the sample's scatter."], "members": [{"member": "In:Ga:Zn = 1:0:0, cooled at 30 K/ps", "note": "Over 14 values, with a standard error of about 0.07. In 2, the form leaves a lasting rearrangement of the film. In 2, the form relaxes to another structure in HSE06.", "r²SCAN": 0.15, "LAK": 0.15, "HSE06": 0.15}, {"member": "In:Ga:Zn = 3:1:0, cooled at 10 K/ps", "note": "Over 7 values, with a standard error of about 0.09.", "r²SCAN": -0.11, "LAK": -0.11, "HSE06": -0.12}, {"member": "In:Ga:Zn = 2:1:0, cooled at 10 K/ps", "note": "Over 7 values, with a standard error of about 0.09. In 2, the form leaves a lasting rearrangement of the film. In 1, the form relaxes to another structure in HSE06.", "r²SCAN": 0.04, "LAK": 0.05, "HSE06": 0.03}, {"member": "In:Ga:Zn = 1:1:0, cooled at 10 K/ps", "note": "Over 7 values, with a standard error of about 0.08. In 1, the form leaves a lasting rearrangement of the film.", "r²SCAN": -0.03, "LAK": -0.03, "HSE06": -0.04}], "agreement": {"margin": 0.13, "all methods": {"on_each_member's_sign": {"agree": 1, "disagree": 0, "too_close_to_tell": 3}, "on_each_pair's_order": {"agree": 3, "disagree": 0, "too_close_to_tell": 3}}, "LAK against r²SCAN": {"on_each_member's_sign": {"agree": 1, "disagree": 0, "too_close_to_tell": 3}, "on_each_pair's_order": {"agree": 3, "disagree": 0, "too_close_to_tell": 3}, "mean_difference": 0.0025, "mean_absolute_difference_as_percent_of_the_mean_size": null, "mean_absolute_difference_in_changes_between_members_as_percent_of_their_mean_size": 3.5}, "HSE06 against r²SCAN": {"on_each_member's_sign": {"agree": 1, "disagree": 0, "too_close_to_tell": 3}, "on_each_pair's_order": {"agree": 3, "disagree": 0, "too_close_to_tell": 3}, "mean_difference": -0.0075, "mean_absolute_difference_as_percent_of_the_mean_size": null, "mean_absolute_difference_in_changes_between_members_as_percent_of_their_mean_size": 3.5}}}, {"quantity": "the mean over a film of the O 1s shift of a hydroxyl's O at charge +2, with the hole, in eV", "methods_and_checks": ["Plane-wave PAW DFT in VASP 6.6.1, with the potentials In_d, Ga_d_GW, Zn, O and H, at 450 eV, in a periodic amorphous cell of about 72 metal atoms, made self-consistent at the one k-point (¼, ¼, ¼). Each run begins with a rough one in PBEsol, which in a charged cell gives a BRMIX warning, as it starts from neutral atoms. Every run is a single point at a structure that r²SCAN relaxed in our DFT code, in a cell that a learned potential had quenched. A defect's structure is a minimum from a search about one site. It needn't be the lowest there, nor its charge the stable one. The cell has one defect for about 100 O, and a uniform background cancels any charge. Its O are matched to the perfect film's by the least movement, which also names any vacant site, and a distance from the defect is from the nearest of that site and its H. r²SCAN and LAK are meta-GGAs, and HSE06 is a screened hybrid. A shift is a core electron's binding energy, as XPS sees it, less its element's mean in the perfect cell. An initial-state shift has no hole, and is that of the depth of r²SCAN's 1s level, for the metals too. A shift with the hole comes from the cost in total energy of taking an electron from one atom's O 1s, In 3d, Ga 2p or Zn 2p shell and out of the cell, while the valence electrons relax, without spin, and the atoms and the other core electrons are held. That cost less the 1s level's depth is set against its mean over eight O, or two atoms of that metal, drawn at random from the perfect cell, and the difference is added to the initial-state shift. A defect's cell is aligned with the perfect one on the levels of the half of the atoms that lie furthest from the defect. The atoms described are any hydroxyl's O, the nearest metal to any H on metal and, where electrons are trapped, the nearby metal or pair of metals whose spheres gain most s electrons in r²SCAN. Beside an H, those must also match the metals that hold the electrons in our DFT code. If that leaves no O or no metal, the most changed one is added, which is that within 4 Å whose 1s level the defect moves most, up or down. In, Ga and Zn count as bonded to O within 2.65, 2.35 and 2.5 Å, and to H within 2.45, 2.2 and 2.25, and H to O within 1.3. An initial-state shift can have the wrong sign beside a defect: in our first 450 or so defects, r²SCAN's hole added 0.4 to 1.0 eV at a hydroxyl, and took 0.3 to 1.0 eV from a metal with trapped electrons, 0.2 ± 0.1 from a hydride's metal and 0.1 ± 0.2 from an O beside a vacancy. Beside a charged defect that was alone, with no free carriers, the shifts would be roughly 0.2 eV higher for each positive charge and lower for each negative one, which can be 100% of them, and that isn't added. The few drawn atoms leave the zero of the shifts with a hole unsure by about 0.04 eV, or 8% of a shift of 0.5 eV. In five defects' cells, a cutoff of 600 eV or four k-points moved r²SCAN's shifts by at most 0.01 eV, or 2% of their mean size. Between gases, such shifts were within about 5% of those of PySCF with all electrons, though each metal had only two or three gases. No larger cell was tried, and no second code has repeated a film. Against hydroxyls' measured O 1s shifts in eight crystalline hydroxides and oxyhydroxides, r²SCAN's were 14% (0.16 eV) off on average, mostly too small, which passes our bar of 25%. LAK's and HSE06's were 12% off. In amorphous InGaZnO₄, ZnGa₂O₄ and ZnAl₂O₄, seven separations of O 1s from a metal's line, less the same in that metal's own oxide, were 92% (0.23 eV) off in r²SCAN, which misses that bar, though the sources themselves scatter by 0.1 to 0.3 eV. The shifts of metal–metal bonds in GaSe and InSe had the right sign and were 33% too small, but are too few for a test. No shift at a vacancy or a hydride was checked. Sites with no such form, which can be most of them, give no value. Two sites that lead to one form count once, and a quantity is over those that have it in all its methods. The methods share their atoms, so they can agree on a difference that is only the sample's scatter."], "members": [{"member": "In:Ga:Zn = 1:0:0, cooled at 30 K/ps", "note": "Over 7 values, with a standard error of about 0.17.", "r²SCAN": 1.98, "LAK": 2.14, "HSE06": 1.99}, {"member": "In:Ga:Zn = 3:1:0, cooled at 10 K/ps", "note": "Over 8 values, with a standard error of about 0.16. In 1, the form leaves a lasting rearrangement of the film.", "r²SCAN": 1.69, "LAK": 1.82, "HSE06": 1.7}, {"member": "In:Ga:Zn = 2:1:0, cooled at 10 K/ps", "note": "Over 8 values, with a standard error of about 0.14. In 2, the form leaves a lasting rearrangement of the film.", "r²SCAN": 1.55, "LAK": 1.69, "HSE06": 1.56}, {"member": "In:Ga:Zn = 1:1:0, cooled at 10 K/ps", "note": "Over 8 values, with a standard error of about 0.07. In 1, the form relaxes to another structure in HSE06.", "r²SCAN": 1.48, "LAK": 1.62, "HSE06": 1.49}, {"member": "In:Ga:Zn = 1:2:0, cooled at 10 K/ps", "note": "Over 8 values, with a standard error of about 0.15. In 1, the form relaxes to another structure in HSE06. In 1, the form leaves a lasting rearrangement of the film.", "r²SCAN": 1.26, "LAK": 1.38, "HSE06": 1.26}, {"member": "In:Ga:Zn = 1:5:0, cooled at 10 K/ps", "note": "Over 9 values, with a standard error of about 0.15. In 1, the form leaves a lasting rearrangement of the film. In 1, the form lies over another that a wider search found at its site.", "r²SCAN": 1.47, "LAK": 1.59, "HSE06": 1.49}, {"member": "In:Ga:Zn = 0:1:0, cooled at 10 K/ps", "note": "Over 8 values, with a standard error of about 0.16.", "r²SCAN": 1.4, "LAK": 1.51, "HSE06": 1.42}], "agreement": {"margin": 0.24, "all methods": {"on_each_member's_sign": {"agree": 7, "disagree": 0}, "on_each_pair's_order": {"agree": 9, "disagree": 0, "too_close_to_tell": 12}}, "LAK against r²SCAN": {"on_each_member's_sign": {"agree": 7, "disagree": 0}, "on_each_pair's_order": {"agree": 9, "disagree": 0, "too_close_to_tell": 12}, "mean_difference": 0.131, "mean_absolute_difference_as_percent_of_the_mean_size": 8.5, "mean_absolute_difference_in_changes_between_members_as_percent_of_their_mean_size": 7.4}, "HSE06 against r²SCAN": {"on_each_member's_sign": {"agree": 7, "disagree": 0}, "on_each_pair's_order": {"agree": 9, "disagree": 0, "too_close_to_tell": 12}, "mean_difference": 0.0114, "mean_absolute_difference_as_percent_of_the_mean_size": 0.7, "mean_absolute_difference_in_changes_between_members_as_percent_of_their_mean_size": 2.8}}}, {"quantity": "the mean over a film of the O 1s shift of the most changed O within 4 Å at charge 0, with the hole, in eV", "methods_and_checks": ["Plane-wave PAW DFT in VASP 6.6.1, with the potentials In_d, Ga_d_GW, Zn, O and H, at 450 eV, in a periodic amorphous cell of about 72 metal atoms, made self-consistent at the one k-point (¼, ¼, ¼). Each run begins with a rough one in PBEsol, which in a charged cell gives a BRMIX warning, as it starts from neutral atoms. Every run is a single point at a structure that r²SCAN relaxed in our DFT code, in a cell that a learned potential had quenched. A defect's structure is a minimum from a search about one site. It needn't be the lowest there, nor its charge the stable one. The cell has one defect for about 100 O, and a uniform background cancels any charge. Its O are matched to the perfect film's by the least movement, which also names any vacant site, and a distance from the defect is from the nearest of that site and its H. r²SCAN and LAK are meta-GGAs, and HSE06 is a screened hybrid. A shift is a core electron's binding energy, as XPS sees it, less its element's mean in the perfect cell. An initial-state shift has no hole, and is that of the depth of r²SCAN's 1s level, for the metals too. A shift with the hole comes from the cost in total energy of taking an electron from one atom's O 1s, In 3d, Ga 2p or Zn 2p shell and out of the cell, while the valence electrons relax, without spin, and the atoms and the other core electrons are held. That cost less the 1s level's depth is set against its mean over eight O, or two atoms of that metal, drawn at random from the perfect cell, and the difference is added to the initial-state shift. A defect's cell is aligned with the perfect one on the levels of the half of the atoms that lie furthest from the defect. The atoms described are any hydroxyl's O, the nearest metal to any H on metal and, where electrons are trapped, the nearby metal or pair of metals whose spheres gain most s electrons in r²SCAN. Beside an H, those must also match the metals that hold the electrons in our DFT code. If that leaves no O or no metal, the most changed one is added, which is that within 4 Å whose 1s level the defect moves most, up or down. In, Ga and Zn count as bonded to O within 2.65, 2.35 and 2.5 Å, and to H within 2.45, 2.2 and 2.25, and H to O within 1.3. An initial-state shift can have the wrong sign beside a defect: in our first 450 or so defects, r²SCAN's hole added 0.4 to 1.0 eV at a hydroxyl, and took 0.3 to 1.0 eV from a metal with trapped electrons, 0.2 ± 0.1 from a hydride's metal and 0.1 ± 0.2 from an O beside a vacancy. Beside a charged defect that was alone, with no free carriers, the shifts would be roughly 0.2 eV higher for each positive charge and lower for each negative one, which can be 100% of them, and that isn't added. The few drawn atoms leave the zero of the shifts with a hole unsure by about 0.04 eV, or 8% of a shift of 0.5 eV. In five defects' cells, a cutoff of 600 eV or four k-points moved r²SCAN's shifts by at most 0.01 eV, or 2% of their mean size. Between gases, such shifts were within about 5% of those of PySCF with all electrons, though each metal had only two or three gases. No larger cell was tried, and no second code has repeated a film. Against hydroxyls' measured O 1s shifts in eight crystalline hydroxides and oxyhydroxides, r²SCAN's were 14% (0.16 eV) off on average, mostly too small, which passes our bar of 25%. LAK's and HSE06's were 12% off. In amorphous InGaZnO₄, ZnGa₂O₄ and ZnAl₂O₄, seven separations of O 1s from a metal's line, less the same in that metal's own oxide, were 92% (0.23 eV) off in r²SCAN, which misses that bar, though the sources themselves scatter by 0.1 to 0.3 eV. The shifts of metal–metal bonds in GaSe and InSe had the right sign and were 33% too small, but are too few for a test. No shift at a vacancy or a hydride was checked. Sites with no such form, which can be most of them, give no value. Two sites that lead to one form count once, and a quantity is over those that have it in all its methods. The methods share their atoms, so they can agree on a difference that is only the sample's scatter."], "members": [{"member": "In:Ga:Zn = 1:0:0, cooled at 30 K/ps", "note": "Over 7 values, with a standard error of about 0.08. In 1, the form leaves a lasting rearrangement of the film. In 1, the form relaxes to another structure in HSE06.", "r²SCAN": -0.04, "LAK": -0.04, "HSE06": -0.04}, {"member": "In:Ga:Zn = 3:1:0, cooled at 10 K/ps", "note": "Over 8 values, with a standard error of about 0.10.", "r²SCAN": -0.24, "LAK": -0.25, "HSE06": -0.25}, {"member": "In:Ga:Zn = 2:1:0, cooled at 10 K/ps", "note": "Over 8 values, with a standard error of about 0.13. In 2, the form leaves a lasting rearrangement of the film. In 1, the form relaxes to another structure in HSE06.", "r²SCAN": -0.09, "LAK": -0.09, "HSE06": -0.09}, {"member": "In:Ga:Zn = 1:1:0, cooled at 10 K/ps", "note": "Over 8 values, with a standard error of about 0.19. In 2, the form leaves a lasting rearrangement of the film.", "r²SCAN": -0.02, "LAK": -0.02, "HSE06": -0.02}, {"member": "In:Ga:Zn = 1:2:0, cooled at 10 K/ps", "note": "Over 8 values, with a standard error of about 0.17. In 3, the form leaves a lasting rearrangement of the film.", "r²SCAN": -0.24, "LAK": -0.26, "HSE06": -0.25}, {"member": "In:Ga:Zn = 1:5:0, cooled at 10 K/ps", "note": "Over 8 values, with a standard error of about 0.16. In 1, the form leaves a lasting rearrangement of the film.", "r²SCAN": -0.23, "LAK": -0.25, "HSE06": -0.24}, {"member": "In:Ga:Zn = 0:1:0, cooled at 10 K/ps", "note": "Over 8 values, with a standard error of about 0.22.", "r²SCAN": -0.22, "LAK": -0.22, "HSE06": -0.23}], "agreement": {"margin": 0.31, "all methods": {"on_each_member's_sign": {"agree": 0, "disagree": 0, "too_close_to_tell": 7}, "on_each_pair's_order": {"agree": 0, "disagree": 0, "too_close_to_tell": 21}}, "LAK against r²SCAN": {"on_each_member's_sign": {"agree": 0, "disagree": 0, "too_close_to_tell": 7}, "on_each_pair's_order": {"agree": 0, "disagree": 0, "too_close_to_tell": 21}, "mean_difference": -0.00714, "mean_absolute_difference_as_percent_of_the_mean_size": null, "mean_absolute_difference_in_changes_between_members_as_percent_of_their_mean_size": null}, "HSE06 against r²SCAN": {"on_each_member's_sign": {"agree": 0, "disagree": 0, "too_close_to_tell": 7}, "on_each_pair's_order": {"agree": 0, "disagree": 0, "too_close_to_tell": 21}, "mean_difference": -0.00571, "mean_absolute_difference_as_percent_of_the_mean_size": null, "mean_absolute_difference_in_changes_between_members_as_percent_of_their_mean_size": null}}}, {"quantity": "the mean over a film of the change from the perfect film in the mean initial-state shift of the O other than a hydroxyl's within 4 Å of the defect at charge +2, in eV", "methods_and_checks": ["Plane-wave PAW DFT in VASP 6.6.1, with the potentials In_d, Ga_d_GW, Zn, O and H, at 450 eV, in a periodic amorphous cell of about 72 metal atoms, made self-consistent at the one k-point (¼, ¼, ¼). Each run begins with a rough one in PBEsol, which in a charged cell gives a BRMIX warning, as it starts from neutral atoms. Every run is a single point at a structure that r²SCAN relaxed in our DFT code, in a cell that a learned potential had quenched. A defect's structure is a minimum from a search about one site. It needn't be the lowest there, nor its charge the stable one. The cell has one defect for about 100 O, and a uniform background cancels any charge. Its O are matched to the perfect film's by the least movement, which also names any vacant site, and a distance from the defect is from the nearest of that site and its H. r²SCAN and LAK are meta-GGAs, and HSE06 is a screened hybrid. A shift is a core electron's binding energy, as XPS sees it, less its element's mean in the perfect cell. An initial-state shift has no hole, and is that of the depth of r²SCAN's 1s level, for the metals too. A shift with the hole comes from the cost in total energy of taking an electron from one atom's O 1s, In 3d, Ga 2p or Zn 2p shell and out of the cell, while the valence electrons relax, without spin, and the atoms and the other core electrons are held. That cost less the 1s level's depth is set against its mean over eight O, or two atoms of that metal, drawn at random from the perfect cell, and the difference is added to the initial-state shift. A defect's cell is aligned with the perfect one on the levels of the half of the atoms that lie furthest from the defect. The atoms described are any hydroxyl's O, the nearest metal to any H on metal and, where electrons are trapped, the nearby metal or pair of metals whose spheres gain most s electrons in r²SCAN. Beside an H, those must also match the metals that hold the electrons in our DFT code. If that leaves no O or no metal, the most changed one is added, which is that within 4 Å whose 1s level the defect moves most, up or down. In, Ga and Zn count as bonded to O within 2.65, 2.35 and 2.5 Å, and to H within 2.45, 2.2 and 2.25, and H to O within 1.3. An initial-state shift can have the wrong sign beside a defect: in our first 450 or so defects, r²SCAN's hole added 0.4 to 1.0 eV at a hydroxyl, and took 0.3 to 1.0 eV from a metal with trapped electrons, 0.2 ± 0.1 from a hydride's metal and 0.1 ± 0.2 from an O beside a vacancy. Beside a charged defect that was alone, with no free carriers, the shifts would be roughly 0.2 eV higher for each positive charge and lower for each negative one, which can be 100% of them, and that isn't added. The few drawn atoms leave the zero of the shifts with a hole unsure by about 0.04 eV, or 8% of a shift of 0.5 eV. In five defects' cells, a cutoff of 600 eV or four k-points moved r²SCAN's shifts by at most 0.01 eV, or 2% of their mean size. Between gases, such shifts were within about 5% of those of PySCF with all electrons, though each metal had only two or three gases. No larger cell was tried, and no second code has repeated a film. Against hydroxyls' measured O 1s shifts in eight crystalline hydroxides and oxyhydroxides, r²SCAN's were 14% (0.16 eV) off on average, mostly too small, which passes our bar of 25%. LAK's and HSE06's were 12% off. In amorphous InGaZnO₄, ZnGa₂O₄ and ZnAl₂O₄, seven separations of O 1s from a metal's line, less the same in that metal's own oxide, were 92% (0.23 eV) off in r²SCAN, which misses that bar, though the sources themselves scatter by 0.1 to 0.3 eV. The shifts of metal–metal bonds in GaSe and InSe had the right sign and were 33% too small, but are too few for a test. No shift at a vacancy or a hydride was checked. Sites with no such form, which can be most of them, give no value. Two sites that lead to one form count once, and a quantity is over those that have it in all its methods. The methods share their atoms, so they can agree on a difference that is only the sample's scatter."], "members": [{"member": "In:Ga:Zn = 1:0:0, cooled at 30 K/ps", "note": "Over 7 values, with a standard error of about 0.02.", "r²SCAN": 0.16}, {"member": "In:Ga:Zn = 3:1:0, cooled at 10 K/ps", "note": "Over 8 values, with a standard error of about 0.02. In 1, the form leaves a lasting rearrangement of the film.", "r²SCAN": 0.18}, {"member": "In:Ga:Zn = 2:1:0, cooled at 10 K/ps", "note": "Over 8 values, with a standard error of about 0.01. In 2, the form leaves a lasting rearrangement of the film.", "r²SCAN": 0.15}, {"member": "In:Ga:Zn = 1:1:0, cooled at 10 K/ps", "note": "Over 8 values, with a standard error of about 0.02. In 1, the form relaxes to another structure in HSE06.", "r²SCAN": 0.18}, {"member": "In:Ga:Zn = 1:2:0, cooled at 10 K/ps", "note": "Over 8 values, with a standard error of about 0.02. In 1, the form relaxes to another structure in HSE06. In 1, the form leaves a lasting rearrangement of the film.", "r²SCAN": 0.15}, {"member": "In:Ga:Zn = 1:5:0, cooled at 10 K/ps", "note": "Over 9 values, with a standard error of about 0.03. In 1, the form leaves a lasting rearrangement of the film. In 1, the form lies over another that a wider search found at its site.", "r²SCAN": 0.19}, {"member": "In:Ga:Zn = 0:1:0, cooled at 10 K/ps", "note": "Over 8 values, with a standard error of about 0.02.", "r²SCAN": 0.22}]}, {"quantity": "the mean over a film of the change from the perfect film in the mean initial-state shift of the O within 4 Å of the defect at charge 0, in eV", "methods_and_checks": ["Plane-wave PAW DFT in VASP 6.6.1, with the potentials In_d, Ga_d_GW, Zn, O and H, at 450 eV, in a periodic amorphous cell of about 72 metal atoms, made self-consistent at the one k-point (¼, ¼, ¼). Each run begins with a rough one in PBEsol, which in a charged cell gives a BRMIX warning, as it starts from neutral atoms. Every run is a single point at a structure that r²SCAN relaxed in our DFT code, in a cell that a learned potential had quenched. A defect's structure is a minimum from a search about one site. It needn't be the lowest there, nor its charge the stable one. The cell has one defect for about 100 O, and a uniform background cancels any charge. Its O are matched to the perfect film's by the least movement, which also names any vacant site, and a distance from the defect is from the nearest of that site and its H. r²SCAN and LAK are meta-GGAs, and HSE06 is a screened hybrid. A shift is a core electron's binding energy, as XPS sees it, less its element's mean in the perfect cell. An initial-state shift has no hole, and is that of the depth of r²SCAN's 1s level, for the metals too. A shift with the hole comes from the cost in total energy of taking an electron from one atom's O 1s, In 3d, Ga 2p or Zn 2p shell and out of the cell, while the valence electrons relax, without spin, and the atoms and the other core electrons are held. That cost less the 1s level's depth is set against its mean over eight O, or two atoms of that metal, drawn at random from the perfect cell, and the difference is added to the initial-state shift. A defect's cell is aligned with the perfect one on the levels of the half of the atoms that lie furthest from the defect. The atoms described are any hydroxyl's O, the nearest metal to any H on metal and, where electrons are trapped, the nearby metal or pair of metals whose spheres gain most s electrons in r²SCAN. Beside an H, those must also match the metals that hold the electrons in our DFT code. If that leaves no O or no metal, the most changed one is added, which is that within 4 Å whose 1s level the defect moves most, up or down. In, Ga and Zn count as bonded to O within 2.65, 2.35 and 2.5 Å, and to H within 2.45, 2.2 and 2.25, and H to O within 1.3. An initial-state shift can have the wrong sign beside a defect: in our first 450 or so defects, r²SCAN's hole added 0.4 to 1.0 eV at a hydroxyl, and took 0.3 to 1.0 eV from a metal with trapped electrons, 0.2 ± 0.1 from a hydride's metal and 0.1 ± 0.2 from an O beside a vacancy. Beside a charged defect that was alone, with no free carriers, the shifts would be roughly 0.2 eV higher for each positive charge and lower for each negative one, which can be 100% of them, and that isn't added. The few drawn atoms leave the zero of the shifts with a hole unsure by about 0.04 eV, or 8% of a shift of 0.5 eV. In five defects' cells, a cutoff of 600 eV or four k-points moved r²SCAN's shifts by at most 0.01 eV, or 2% of their mean size. Between gases, such shifts were within about 5% of those of PySCF with all electrons, though each metal had only two or three gases. No larger cell was tried, and no second code has repeated a film. Against hydroxyls' measured O 1s shifts in eight crystalline hydroxides and oxyhydroxides, r²SCAN's were 14% (0.16 eV) off on average, mostly too small, which passes our bar of 25%. LAK's and HSE06's were 12% off. In amorphous InGaZnO₄, ZnGa₂O₄ and ZnAl₂O₄, seven separations of O 1s from a metal's line, less the same in that metal's own oxide, were 92% (0.23 eV) off in r²SCAN, which misses that bar, though the sources themselves scatter by 0.1 to 0.3 eV. The shifts of metal–metal bonds in GaSe and InSe had the right sign and were 33% too small, but are too few for a test. No shift at a vacancy or a hydride was checked. Sites with no such form, which can be most of them, give no value. Two sites that lead to one form count once, and a quantity is over those that have it in all its methods. The methods share their atoms, so they can agree on a difference that is only the sample's scatter."], "members": [{"member": "In:Ga:Zn = 1:0:0, cooled at 30 K/ps", "note": "Over 7 values, with a standard error of about 0.03. In 1, the form leaves a lasting rearrangement of the film. In 1, the form relaxes to another structure in HSE06.", "r²SCAN": -0.02}, {"member": "In:Ga:Zn = 3:1:0, cooled at 10 K/ps", "note": "Over 8 values, with a standard error of about 0.01.", "r²SCAN": 0.02}, {"member": "In:Ga:Zn = 2:1:0, cooled at 10 K/ps", "note": "Over 8 values, with a standard error of about 0.03. In 2, the form leaves a lasting rearrangement of the film. In 1, the form relaxes to another structure in HSE06.", "r²SCAN": 0.0}, {"member": "In:Ga:Zn = 1:1:0, cooled at 10 K/ps", "note": "Over 8 values, with a standard error of about 0.02. In 2, the form leaves a lasting rearrangement of the film.", "r²SCAN": -0.01}, {"member": "In:Ga:Zn = 1:2:0, cooled at 10 K/ps", "note": "Over 8 values, with a standard error of about 0.03. In 3, the form leaves a lasting rearrangement of the film.", "r²SCAN": -0.06}, {"member": "In:Ga:Zn = 1:5:0, cooled at 10 K/ps", "note": "Over 8 values, with a standard error of about 0.02. In 1, the form leaves a lasting rearrangement of the film.", "r²SCAN": -0.04}, {"member": "In:Ga:Zn = 0:1:0, cooled at 10 K/ps", "note": "Over 8 values, with a standard error of about 0.01.", "r²SCAN": 0.02}]}, {"quantity": "the mean over a film of the change from the perfect film in the number of the cell's O other than a hydroxyl's with an initial-state shift of over +0.8 eV at charge +2", "methods_and_checks": ["Plane-wave PAW DFT in VASP 6.6.1, with the potentials In_d, Ga_d_GW, Zn, O and H, at 450 eV, in a periodic amorphous cell of about 72 metal atoms, made self-consistent at the one k-point (¼, ¼, ¼). Each run begins with a rough one in PBEsol, which in a charged cell gives a BRMIX warning, as it starts from neutral atoms. Every run is a single point at a structure that r²SCAN relaxed in our DFT code, in a cell that a learned potential had quenched. A defect's structure is a minimum from a search about one site. It needn't be the lowest there, nor its charge the stable one. The cell has one defect for about 100 O, and a uniform background cancels any charge. Its O are matched to the perfect film's by the least movement, which also names any vacant site, and a distance from the defect is from the nearest of that site and its H. r²SCAN and LAK are meta-GGAs, and HSE06 is a screened hybrid. A shift is a core electron's binding energy, as XPS sees it, less its element's mean in the perfect cell. An initial-state shift has no hole, and is that of the depth of r²SCAN's 1s level, for the metals too. A shift with the hole comes from the cost in total energy of taking an electron from one atom's O 1s, In 3d, Ga 2p or Zn 2p shell and out of the cell, while the valence electrons relax, without spin, and the atoms and the other core electrons are held. That cost less the 1s level's depth is set against its mean over eight O, or two atoms of that metal, drawn at random from the perfect cell, and the difference is added to the initial-state shift. A defect's cell is aligned with the perfect one on the levels of the half of the atoms that lie furthest from the defect. The atoms described are any hydroxyl's O, the nearest metal to any H on metal and, where electrons are trapped, the nearby metal or pair of metals whose spheres gain most s electrons in r²SCAN. Beside an H, those must also match the metals that hold the electrons in our DFT code. If that leaves no O or no metal, the most changed one is added, which is that within 4 Å whose 1s level the defect moves most, up or down. In, Ga and Zn count as bonded to O within 2.65, 2.35 and 2.5 Å, and to H within 2.45, 2.2 and 2.25, and H to O within 1.3. An initial-state shift can have the wrong sign beside a defect: in our first 450 or so defects, r²SCAN's hole added 0.4 to 1.0 eV at a hydroxyl, and took 0.3 to 1.0 eV from a metal with trapped electrons, 0.2 ± 0.1 from a hydride's metal and 0.1 ± 0.2 from an O beside a vacancy. Beside a charged defect that was alone, with no free carriers, the shifts would be roughly 0.2 eV higher for each positive charge and lower for each negative one, which can be 100% of them, and that isn't added. The few drawn atoms leave the zero of the shifts with a hole unsure by about 0.04 eV, or 8% of a shift of 0.5 eV. In five defects' cells, a cutoff of 600 eV or four k-points moved r²SCAN's shifts by at most 0.01 eV, or 2% of their mean size. Between gases, such shifts were within about 5% of those of PySCF with all electrons, though each metal had only two or three gases. No larger cell was tried, and no second code has repeated a film. Against hydroxyls' measured O 1s shifts in eight crystalline hydroxides and oxyhydroxides, r²SCAN's were 14% (0.16 eV) off on average, mostly too small, which passes our bar of 25%. LAK's and HSE06's were 12% off. In amorphous InGaZnO₄, ZnGa₂O₄ and ZnAl₂O₄, seven separations of O 1s from a metal's line, less the same in that metal's own oxide, were 92% (0.23 eV) off in r²SCAN, which misses that bar, though the sources themselves scatter by 0.1 to 0.3 eV. The shifts of metal–metal bonds in GaSe and InSe had the right sign and were 33% too small, but are too few for a test. No shift at a vacancy or a hydride was checked. Sites with no such form, which can be most of them, give no value. Two sites that lead to one form count once, and a quantity is over those that have it in all its methods. The methods share their atoms, so they can agree on a difference that is only the sample's scatter."], "members": [{"member": "In:Ga:Zn = 1:0:0, cooled at 30 K/ps", "note": "Over 7 values, with a standard error of about 0.34.", "r²SCAN": 0.86}, {"member": "In:Ga:Zn = 3:1:0, cooled at 10 K/ps", "note": "Over 8 values, with a standard error of about 0.38. In 1, the form leaves a lasting rearrangement of the film.", "r²SCAN": 0.5}, {"member": "In:Ga:Zn = 2:1:0, cooled at 10 K/ps", "note": "Over 8 values, with a standard error of about 0.60. In 2, the form leaves a lasting rearrangement of the film.", "r²SCAN": 1.0}, {"member": "In:Ga:Zn = 1:1:0, cooled at 10 K/ps", "note": "Over 8 values, with a standard error of about 0.58. In 1, the form relaxes to another structure in HSE06.", "r²SCAN": 1.88}, {"member": "In:Ga:Zn = 1:2:0, cooled at 10 K/ps", "note": "Over 8 values, with a standard error of about 0.56. In 1, the form relaxes to another structure in HSE06. In 1, the form leaves a lasting rearrangement of the film.", "r²SCAN": 1.25}, {"member": "In:Ga:Zn = 1:5:0, cooled at 10 K/ps", "note": "Over 9 values, with a standard error of about 0.50. In 1, the form leaves a lasting rearrangement of the film. In 1, the form lies over another that a wider search found at its site.", "r²SCAN": 1.67}, {"member": "In:Ga:Zn = 0:1:0, cooled at 10 K/ps", "note": "Over 8 values, with a standard error of about 0.45.", "r²SCAN": 1.75}]}, {"quantity": "the mean over a film of the change from the perfect film in the number of the cell's O with an initial-state shift of over +0.8 eV at charge 0", "methods_and_checks": ["Plane-wave PAW DFT in VASP 6.6.1, with the potentials In_d, Ga_d_GW, Zn, O and H, at 450 eV, in a periodic amorphous cell of about 72 metal atoms, made self-consistent at the one k-point (¼, ¼, ¼). Each run begins with a rough one in PBEsol, which in a charged cell gives a BRMIX warning, as it starts from neutral atoms. Every run is a single point at a structure that r²SCAN relaxed in our DFT code, in a cell that a learned potential had quenched. A defect's structure is a minimum from a search about one site. It needn't be the lowest there, nor its charge the stable one. The cell has one defect for about 100 O, and a uniform background cancels any charge. Its O are matched to the perfect film's by the least movement, which also names any vacant site, and a distance from the defect is from the nearest of that site and its H. r²SCAN and LAK are meta-GGAs, and HSE06 is a screened hybrid. A shift is a core electron's binding energy, as XPS sees it, less its element's mean in the perfect cell. An initial-state shift has no hole, and is that of the depth of r²SCAN's 1s level, for the metals too. A shift with the hole comes from the cost in total energy of taking an electron from one atom's O 1s, In 3d, Ga 2p or Zn 2p shell and out of the cell, while the valence electrons relax, without spin, and the atoms and the other core electrons are held. That cost less the 1s level's depth is set against its mean over eight O, or two atoms of that metal, drawn at random from the perfect cell, and the difference is added to the initial-state shift. A defect's cell is aligned with the perfect one on the levels of the half of the atoms that lie furthest from the defect. The atoms described are any hydroxyl's O, the nearest metal to any H on metal and, where electrons are trapped, the nearby metal or pair of metals whose spheres gain most s electrons in r²SCAN. Beside an H, those must also match the metals that hold the electrons in our DFT code. If that leaves no O or no metal, the most changed one is added, which is that within 4 Å whose 1s level the defect moves most, up or down. In, Ga and Zn count as bonded to O within 2.65, 2.35 and 2.5 Å, and to H within 2.45, 2.2 and 2.25, and H to O within 1.3. An initial-state shift can have the wrong sign beside a defect: in our first 450 or so defects, r²SCAN's hole added 0.4 to 1.0 eV at a hydroxyl, and took 0.3 to 1.0 eV from a metal with trapped electrons, 0.2 ± 0.1 from a hydride's metal and 0.1 ± 0.2 from an O beside a vacancy. Beside a charged defect that was alone, with no free carriers, the shifts would be roughly 0.2 eV higher for each positive charge and lower for each negative one, which can be 100% of them, and that isn't added. The few drawn atoms leave the zero of the shifts with a hole unsure by about 0.04 eV, or 8% of a shift of 0.5 eV. In five defects' cells, a cutoff of 600 eV or four k-points moved r²SCAN's shifts by at most 0.01 eV, or 2% of their mean size. Between gases, such shifts were within about 5% of those of PySCF with all electrons, though each metal had only two or three gases. No larger cell was tried, and no second code has repeated a film. Against hydroxyls' measured O 1s shifts in eight crystalline hydroxides and oxyhydroxides, r²SCAN's were 14% (0.16 eV) off on average, mostly too small, which passes our bar of 25%. LAK's and HSE06's were 12% off. In amorphous InGaZnO₄, ZnGa₂O₄ and ZnAl₂O₄, seven separations of O 1s from a metal's line, less the same in that metal's own oxide, were 92% (0.23 eV) off in r²SCAN, which misses that bar, though the sources themselves scatter by 0.1 to 0.3 eV. The shifts of metal–metal bonds in GaSe and InSe had the right sign and were 33% too small, but are too few for a test. No shift at a vacancy or a hydride was checked. Sites with no such form, which can be most of them, give no value. Two sites that lead to one form count once, and a quantity is over those that have it in all its methods. The methods share their atoms, so they can agree on a difference that is only the sample's scatter."], "members": [{"member": "In:Ga:Zn = 1:0:0, cooled at 30 K/ps", "note": "Over 7 values, with a standard error of about 0.26. In 1, the form leaves a lasting rearrangement of the film. In 1, the form relaxes to another structure in HSE06.", "r²SCAN": 0.14}, {"member": "In:Ga:Zn = 3:1:0, cooled at 10 K/ps", "note": "Over 8 values, with a standard error of about 0.12.", "r²SCAN": -0.12}, {"member": "In:Ga:Zn = 2:1:0, cooled at 10 K/ps", "note": "Over 8 values, with a standard error of about 0.25. In 2, the form leaves a lasting rearrangement of the film. In 1, the form relaxes to another structure in HSE06.", "r²SCAN": 0.25}, {"member": "In:Ga:Zn = 1:1:0, cooled at 10 K/ps", "note": "Over 8 values, with a standard error of about 0.27. In 2, the form leaves a lasting rearrangement of the film.", "r²SCAN": 0.0}, {"member": "In:Ga:Zn = 1:2:0, cooled at 10 K/ps", "note": "Over 8 values, with a standard error of about 0.33. In 3, the form leaves a lasting rearrangement of the film.", "r²SCAN": -0.38}, {"member": "In:Ga:Zn = 1:5:0, cooled at 10 K/ps", "note": "Over 8 values, with a standard error of about 0.67. In 1, the form leaves a lasting rearrangement of the film.", "r²SCAN": 0.12}, {"member": "In:Ga:Zn = 0:1:0, cooled at 10 K/ps", "note": "Over 8 values, with a standard error of about 0.26.", "r²SCAN": 0.38}]}, {"quantity": "the mean over a film of the Ga 2p shift of the nearest metal to an H on metal at charge +2, with the hole, in eV", "methods_and_checks": ["Plane-wave PAW DFT in VASP 6.6.1, with the potentials In_d, Ga_d_GW, Zn, O and H, at 450 eV, in a periodic amorphous cell of about 72 metal atoms, made self-consistent at the one k-point (¼, ¼, ¼). Each run begins with a rough one in PBEsol, which in a charged cell gives a BRMIX warning, as it starts from neutral atoms. Every run is a single point at a structure that r²SCAN relaxed in our DFT code, in a cell that a learned potential had quenched. A defect's structure is a minimum from a search about one site. It needn't be the lowest there, nor its charge the stable one. The cell has one defect for about 100 O, and a uniform background cancels any charge. Its O are matched to the perfect film's by the least movement, which also names any vacant site, and a distance from the defect is from the nearest of that site and its H. r²SCAN and LAK are meta-GGAs, and HSE06 is a screened hybrid. A shift is a core electron's binding energy, as XPS sees it, less its element's mean in the perfect cell. An initial-state shift has no hole, and is that of the depth of r²SCAN's 1s level, for the metals too. A shift with the hole comes from the cost in total energy of taking an electron from one atom's O 1s, In 3d, Ga 2p or Zn 2p shell and out of the cell, while the valence electrons relax, without spin, and the atoms and the other core electrons are held. That cost less the 1s level's depth is set against its mean over eight O, or two atoms of that metal, drawn at random from the perfect cell, and the difference is added to the initial-state shift. A defect's cell is aligned with the perfect one on the levels of the half of the atoms that lie furthest from the defect. The atoms described are any hydroxyl's O, the nearest metal to any H on metal and, where electrons are trapped, the nearby metal or pair of metals whose spheres gain most s electrons in r²SCAN. Beside an H, those must also match the metals that hold the electrons in our DFT code. If that leaves no O or no metal, the most changed one is added, which is that within 4 Å whose 1s level the defect moves most, up or down. In, Ga and Zn count as bonded to O within 2.65, 2.35 and 2.5 Å, and to H within 2.45, 2.2 and 2.25, and H to O within 1.3. An initial-state shift can have the wrong sign beside a defect: in our first 450 or so defects, r²SCAN's hole added 0.4 to 1.0 eV at a hydroxyl, and took 0.3 to 1.0 eV from a metal with trapped electrons, 0.2 ± 0.1 from a hydride's metal and 0.1 ± 0.2 from an O beside a vacancy. Beside a charged defect that was alone, with no free carriers, the shifts would be roughly 0.2 eV higher for each positive charge and lower for each negative one, which can be 100% of them, and that isn't added. The few drawn atoms leave the zero of the shifts with a hole unsure by about 0.04 eV, or 8% of a shift of 0.5 eV. In five defects' cells, a cutoff of 600 eV or four k-points moved r²SCAN's shifts by at most 0.01 eV, or 2% of their mean size. Between gases, such shifts were within about 5% of those of PySCF with all electrons, though each metal had only two or three gases. No larger cell was tried, and no second code has repeated a film. Against hydroxyls' measured O 1s shifts in eight crystalline hydroxides and oxyhydroxides, r²SCAN's were 14% (0.16 eV) off on average, mostly too small, which passes our bar of 25%. LAK's and HSE06's were 12% off. In amorphous InGaZnO₄, ZnGa₂O₄ and ZnAl₂O₄, seven separations of O 1s from a metal's line, less the same in that metal's own oxide, were 92% (0.23 eV) off in r²SCAN, which misses that bar, though the sources themselves scatter by 0.1 to 0.3 eV. The shifts of metal–metal bonds in GaSe and InSe had the right sign and were 33% too small, but are too few for a test. No shift at a vacancy or a hydride was checked. Sites with no such form, which can be most of them, give no value. Two sites that lead to one form count once, and a quantity is over those that have it in all its methods. The methods share their atoms, so they can agree on a difference that is only the sample's scatter."], "members": [{"member": "In:Ga:Zn = 3:1:0, cooled at 10 K/ps", "note": "Over 5 values, with a standard error of about 0.12. In 1, the form leaves a lasting rearrangement of the film.", "r²SCAN": 0.17, "LAK": 0.18, "HSE06": 0.17}, {"member": "In:Ga:Zn = 2:1:0, cooled at 10 K/ps", "note": "Over 5 values, with a standard error of about 0.11. In 2, the form leaves a lasting rearrangement of the film.", "r²SCAN": 0.31, "LAK": 0.3, "HSE06": 0.32}, {"member": "In:Ga:Zn = 1:1:0, cooled at 10 K/ps", "note": "Over 7 values, with a standard error of about 0.11. In 1, the form relaxes to another structure in HSE06.", "r²SCAN": 0.32, "LAK": 0.33, "HSE06": 0.34}, {"member": "In:Ga:Zn = 1:2:0, cooled at 10 K/ps", "note": "Over 8 values, with a standard error of about 0.08. In 1, the form relaxes to another structure in HSE06. In 1, the form leaves a lasting rearrangement of the film.", "r²SCAN": 0.2, "LAK": 0.21, "HSE06": 0.2}, {"member": "In:Ga:Zn = 1:5:0, cooled at 10 K/ps", "note": "Over 9 values, with a standard error of about 0.08. In 1, the form leaves a lasting rearrangement of the film. In 1, the form lies over another that a wider search found at its site.", "r²SCAN": 0.23, "LAK": 0.24, "HSE06": 0.23}, {"member": "In:Ga:Zn = 0:1:0, cooled at 10 K/ps", "note": "Over 8 values, with a standard error of about 0.12.", "r²SCAN": 0.33, "LAK": 0.33, "HSE06": 0.33}], "agreement": {"margin": 0.18, "all methods": {"on_each_member's_sign": {"agree": 5, "disagree": 0, "too_close_to_tell": 1}, "on_each_pair's_order": {"agree": 0, "disagree": 0, "too_close_to_tell": 15}}, "LAK against r²SCAN": {"on_each_member's_sign": {"agree": 5, "disagree": 0, "too_close_to_tell": 1}, "on_each_pair's_order": {"agree": 0, "disagree": 0, "too_close_to_tell": 15}, "mean_difference": 0.005, "mean_absolute_difference_as_percent_of_the_mean_size": 3.2, "mean_absolute_difference_in_changes_between_members_as_percent_of_their_mean_size": null}, "HSE06 against r²SCAN": {"on_each_member's_sign": {"agree": 5, "disagree": 0, "too_close_to_tell": 1}, "on_each_pair's_order": {"agree": 0, "disagree": 0, "too_close_to_tell": 15}, "mean_difference": 0.005, "mean_absolute_difference_as_percent_of_the_mean_size": 1.9, "mean_absolute_difference_in_changes_between_members_as_percent_of_their_mean_size": null}}}, {"quantity": "the mean over a film of the Ga 2p shift of the nearest metal to an H on metal at charge 0, with the hole, in eV", "methods_and_checks": ["Plane-wave PAW DFT in VASP 6.6.1, with the potentials In_d, Ga_d_GW, Zn, O and H, at 450 eV, in a periodic amorphous cell of about 72 metal atoms, made self-consistent at the one k-point (¼, ¼, ¼). Each run begins with a rough one in PBEsol, which in a charged cell gives a BRMIX warning, as it starts from neutral atoms. Every run is a single point at a structure that r²SCAN relaxed in our DFT code, in a cell that a learned potential had quenched. A defect's structure is a minimum from a search about one site. It needn't be the lowest there, nor its charge the stable one. The cell has one defect for about 100 O, and a uniform background cancels any charge. Its O are matched to the perfect film's by the least movement, which also names any vacant site, and a distance from the defect is from the nearest of that site and its H. r²SCAN and LAK are meta-GGAs, and HSE06 is a screened hybrid. A shift is a core electron's binding energy, as XPS sees it, less its element's mean in the perfect cell. An initial-state shift has no hole, and is that of the depth of r²SCAN's 1s level, for the metals too. A shift with the hole comes from the cost in total energy of taking an electron from one atom's O 1s, In 3d, Ga 2p or Zn 2p shell and out of the cell, while the valence electrons relax, without spin, and the atoms and the other core electrons are held. That cost less the 1s level's depth is set against its mean over eight O, or two atoms of that metal, drawn at random from the perfect cell, and the difference is added to the initial-state shift. A defect's cell is aligned with the perfect one on the levels of the half of the atoms that lie furthest from the defect. The atoms described are any hydroxyl's O, the nearest metal to any H on metal and, where electrons are trapped, the nearby metal or pair of metals whose spheres gain most s electrons in r²SCAN. Beside an H, those must also match the metals that hold the electrons in our DFT code. If that leaves no O or no metal, the most changed one is added, which is that within 4 Å whose 1s level the defect moves most, up or down. In, Ga and Zn count as bonded to O within 2.65, 2.35 and 2.5 Å, and to H within 2.45, 2.2 and 2.25, and H to O within 1.3. An initial-state shift can have the wrong sign beside a defect: in our first 450 or so defects, r²SCAN's hole added 0.4 to 1.0 eV at a hydroxyl, and took 0.3 to 1.0 eV from a metal with trapped electrons, 0.2 ± 0.1 from a hydride's metal and 0.1 ± 0.2 from an O beside a vacancy. Beside a charged defect that was alone, with no free carriers, the shifts would be roughly 0.2 eV higher for each positive charge and lower for each negative one, which can be 100% of them, and that isn't added. The few drawn atoms leave the zero of the shifts with a hole unsure by about 0.04 eV, or 8% of a shift of 0.5 eV. In five defects' cells, a cutoff of 600 eV or four k-points moved r²SCAN's shifts by at most 0.01 eV, or 2% of their mean size. Between gases, such shifts were within about 5% of those of PySCF with all electrons, though each metal had only two or three gases. No larger cell was tried, and no second code has repeated a film. Against hydroxyls' measured O 1s shifts in eight crystalline hydroxides and oxyhydroxides, r²SCAN's were 14% (0.16 eV) off on average, mostly too small, which passes our bar of 25%. LAK's and HSE06's were 12% off. In amorphous InGaZnO₄, ZnGa₂O₄ and ZnAl₂O₄, seven separations of O 1s from a metal's line, less the same in that metal's own oxide, were 92% (0.23 eV) off in r²SCAN, which misses that bar, though the sources themselves scatter by 0.1 to 0.3 eV. The shifts of metal–metal bonds in GaSe and InSe had the right sign and were 33% too small, but are too few for a test. No shift at a vacancy or a hydride was checked. Sites with no such form, which can be most of them, give no value. Two sites that lead to one form count once, and a quantity is over those that have it in all its methods. The methods share their atoms, so they can agree on a difference that is only the sample's scatter."], "members": [{"member": "In:Ga:Zn = 3:1:0, cooled at 10 K/ps", "note": "Over 9 values, with a standard error of about 0.09.", "r²SCAN": -0.15, "LAK": -0.15, "HSE06": -0.17}, {"member": "In:Ga:Zn = 2:1:0, cooled at 10 K/ps", "note": "Over 9 values, with a standard error of about 0.09. In 2, the form leaves a lasting rearrangement of the film. In 1, the form relaxes to another structure in HSE06.", "r²SCAN": -0.07, "LAK": -0.08, "HSE06": -0.08}, {"member": "In:Ga:Zn = 1:1:0, cooled at 10 K/ps", "note": "Over 9 values, with a standard error of about 0.08. In 3, the form leaves a lasting rearrangement of the film.", "r²SCAN": -0.11, "LAK": -0.1, "HSE06": -0.11}, {"member": "In:Ga:Zn = 1:2:0, cooled at 10 K/ps", "note": "Over 15 values, with a standard error of about 0.06. In 5, the form leaves a lasting rearrangement of the film.", "r²SCAN": -0.22, "LAK": -0.21, "HSE06": -0.24}, {"member": "In:Ga:Zn = 1:5:0, cooled at 10 K/ps", "note": "Over 16 values, with a standard error of about 0.09. In 2, the form leaves a lasting rearrangement of the film.", "r²SCAN": -0.27, "LAK": -0.28, "HSE06": -0.29}, {"member": "In:Ga:Zn = 0:1:0, cooled at 10 K/ps", "note": "Over 16 values, with a standard error of about 0.10.", "r²SCAN": -0.07, "LAK": -0.07, "HSE06": -0.08}], "agreement": {"margin": 0.14, "all methods": {"on_each_member's_sign": {"agree": 3, "disagree": 0, "too_close_to_tell": 3}, "on_each_pair's_order": {"agree": 3, "disagree": 0, "too_close_to_tell": 12}}, "LAK against r²SCAN": {"on_each_member's_sign": {"agree": 3, "disagree": 0, "too_close_to_tell": 3}, "on_each_pair's_order": {"agree": 3, "disagree": 0, "too_close_to_tell": 12}, "mean_difference": 0.0, "mean_absolute_difference_as_percent_of_the_mean_size": 4.5, "mean_absolute_difference_in_changes_between_members_as_percent_of_their_mean_size": null}, "HSE06 against r²SCAN": {"on_each_member's_sign": {"agree": 3, "disagree": 0, "too_close_to_tell": 3}, "on_each_pair's_order": {"agree": 5, "disagree": 0, "too_close_to_tell": 10}, "mean_difference": -0.0133, "mean_absolute_difference_as_percent_of_the_mean_size": 9.0, "mean_absolute_difference_in_changes_between_members_as_percent_of_their_mean_size": null}}}]}